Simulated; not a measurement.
{"formula": "NaCaSb", "space_group": "P-62m", "property": "Bader charges", "method": {"name": "r²SCAN+rVV10, with Bader's analysis of the density", "program": "our DFT code", "known_error": "In our tests on over 100 crystals, our DFT code's and VASP's mean charges of an element differed by 0.01 e in the median, and by about 0.3 e at most, in perchlorates, where our DFT code's match a calculation with all the electrons."}, "notes": ["A Bader charge is not an oxidation state: in a salt it's usually smaller, and in an alloy it also counts how the atoms share the space.", "Our own script averages the atoms' charges, and gives any maximum of the density on a bond between two like atoms of a non-metal or metalloid to those atoms.", "The values leave out spin–orbit coupling.", "The remaining notes are on the crystal's structure and ground state.", "The gap in r²SCAN+rVV10 is typically 20 to 30% too narrow, by our tests.", "With spin–orbit coupling a gap in r²SCAN+rVV10 is usually too narrow, so it needn't be nearer the real one than the gap without."], "values": {"mean_charges_e": {"Na": 0.77, "Ca": 1.41, "Sb": -2.18}, "mean_basin_volumes_Å3": {"Na": 9.7, "Ca": 17.0, "Sb": 58.8}}, "structure": {"cell": {"a": 7.962, "c": 4.675}, "sites": [["Na", "3f", 0.2433, 0, 0], ["Ca", "3g", 0.5844, 0, 0.5], ["Sb", "1b", 0, 0, 0.5], ["Sb", "2c", "1/3", "2/3", 0]], "relaxed_in": "r²SCAN+rVV10", "starting_structure": "a calculated one from the Open Quantum Materials Database"}, "ground_state": {"method": "r²SCAN+rVV10", "program": "our DFT code", "energy_above_hull_meV_per_atom": 0, "magnetic_order": "none"}, "run_times": {"this_property": ["Our DFT code, r²SCAN+rVV10 single point with Bader charges (9 atoms, 200 k-points): 17 s on 4 vCPUs (AMD EPYC)."]}}